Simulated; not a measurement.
{"formula": "SrLaAuSe3", "space_group": "Cmcm", "property": "refractive index and optical absorption", "method": {"name": "r²SCAN+rVV10 by independent particles, moved to HSE06's gap, without excitons, local fields, phonons or spin–orbit coupling", "program": "dft", "known_error": "In our tests on 54 crystals with direct gaps over 1.2 eV, it missed the refractive index measured below the gap by 3% on average, while Abbe numbers were about a quarter too high, and absorption near the edge was often only half the measured."}, "notes": ["If p, d or f levels of Au form a band edge, spin–orbit coupling mixes them, which can shrink the spread between polarisations. r²SCAN+rVV10 misplaces the f levels of La, so the transitions from or to them are unreliable.", "The onsets share the error of HSE06's gap. In our tests on 150 semiconductors to which it gave 1 to 4 eV, HSE06 missed the measured gap by 0.3 eV on average, and was up to about 1 eV too narrow in ionic ones.", "The remaining notes are on the crystal's structure and ground state.", "The gap in r²SCAN+rVV10 is typically 20 to 30% too narrow, by our tests."], "caution": "Some of these results are doubtful; see the notes after them.", "values": {"refractive_index_at_long_wavelengths": 2.69, "electronic_permittivity": 7.26, "refractive_index_at_589_nm": 3.04, "refractive_index_at_589_nm_by_polarisation": {"along a": 3.08, "along b": 3.01, "along c": 3.03}, "birefringence_at_long_wavelengths": 0.018, "birefringence_at_589_nm": 0.071, "abbe_number": null, "onset_of_direct_absorption_at_1_per_μm_eV": 2.16, "onset_above_band_gap_eV": 0.09, "onset_of_direct_absorption_at_10_per_μm_eV": 2.99, "direct_absorption_at_589_nm_per_μm": 0.52, "efficiency_of_an_ideal_solar_cell_0.5_μm_thick_by_direct_absorption_percent": 18.5}, "structure": {"cell": {"a": 4.232, "b": 13.794, "c": 11.022}, "sites": [["Sr", "4c", 0, 0.2445, 0.25], ["La", "4a", 0, 0, 0], ["Au", "4c", 0, 0.5301, 0.25], ["Se", "4c", 0, 0.9097, 0.25], ["Se", "8f", 0, 0.3521, 0.5657]], "relaxed_in": "r²SCAN+rVV10", "starting_structure": "a calculated one from the Alexandria database"}, "ground_state": {"method": "r²SCAN+rVV10", "program": "dft", "energy_above_hull_meV_per_atom": 69, "magnetic_order": "none"}, "notes_on_the_results": {"notes": ["Every transition is moved up by 0.46 eV, which makes the least direct gap 2.07 eV, as in HSE06. That is also its band gap.", "The transition across r²SCAN+rVV10's least direct gap, at Γ, is allowed: its Kane energy 2|p|²/m is 1.79 eV, as a mean over polarisations (5.4 along a, 0.00 along b and 0.00 along c). Another strong transition lies only 0.03 eV higher, and isn't counted.", "Some polarisation reaches 1 per μm at 2.10 eV, and at 2.25 eV all of them do, a spread of 0.16 eV. By axis, it is first reached at 2.10 eV along a, 2.25 eV along b and 2.14 eV along c.", "Up to 9 eV, the mean ε₂, smoothed, has peaks of 11 at 4.0 eV and 7.7 at 7.3 eV.", "Light of 589 nm lies above the direct gap, so the index there is the real part of a complex one, which we haven't tested and which can change fast with the wavelength. The mean index rises by 0.2842 from 656 to 486 nm, for an Abbe number of 7.2, which doesn't count, since the crystal absorbs at or near those wavelengths.", "Sunlight (AM1.5G) offers 13.1 mA/cm² above the band gap of 2.07 eV, of which a film 500 nm thick on a mirror, with no reflection at its front, absorbs 11.4. With only the radiative loss of a perfect absorber with that gap, a film's efficiency would be 18.5%.", "Spin–orbit coupling, which is left out, narrows the least direct gap by 0.10 eV, and may move the onsets by as much."]}, "run_times": {"this_property": ["HSE06 single point with band energies (12 atoms, 48 k-points, bands at 1 k-point): 49 s on 16 vCPUs (AMD EPYC).", "r²SCAN+rVV10 single point with independent-particle optics, 2 runs (12 atoms, 81 k-points): 45 s (1 k-point for the optics, 56 empty bands) and 14 min (92 empty bands) on 4 vCPUs (AMD EPYC).", "Together these used 73 vCPU-minutes."]}}